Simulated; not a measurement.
{"formula": "PrMnO3", "space_group": "Pnma", "property": "relaxed structure and formation energy", "method": {"name": "r²SCAN", "program": "our DFT code", "known_error": "On compounds of trivalent lanthanides with 4f in the core in our tests, it missed measured volumes by 1.5% and five formation enthalpies by 0.1 eV per atom on average. Its competing phases and elements may have used any of our builds. Put on one zero, their energies agreed within 0.13 meV per atom in nine of ten, but about one magnetic run in fifty ended in another state."}, "notes": ["A learned potential took the relaxation's first steps, and DFT finished it. No distortion of lower symmetry was looked for, except any that an order of spins or orbitals brings, so the crystal may be unstable against one.", "The hull is built from a list of measured and predicted phases of these elements, in the same method. Most of those were relaxed by a learned potential and then loosely by DFT, which in a few left the potential's cell as it was.", "The states at the Fermi level are averaged over about 0.1 eV.", "A label such as O1 counts that element's sites, in the structure's order.", "Pr is calculated as trivalent, with its 4f electrons held in the core, so their moment and levels are left out. Its PAW file is pslibrary's, regenerated with an added f projector that was set by agreement with VASP.", "Holding 4f in the core leaves false steps in formation energy from one lanthanide to the next. In our tests against measurement, and relative to La₂O₃, the sesquioxides in plain r²SCAN are bound too weakly by 0.4 eV for each Pr, 0.25 for Nd and 0.1 for Sm, and too strongly by up to 0.1 for Tb to Er and 0.2 for Tm. Gd's and Lu's, with 4f in the valence, are 0.15 and 0.2 too weak on that scale. The steps are smaller in alloys. The energy above the hull mostly cancels these steps. A frozen 4f shell overstates the lanthanides' contraction.", "Without a U, r²SCAN can turn an insulating oxide or halide with moments into a metal.", "r²SCAN can give a metal moments that are too large, or that the real one lacks, and can choose the wrong order."], "values": {"formation_energy_eV_per_atom": -2.942, "energy_above_hull_meV_per_atom": 0, "band_gap_eV": 0.0, "states_at_fermi_level_per_eV_per_atom": 0.1, "unenhanced_sommerfeld_coefficient_mJ_per_K2_per_mol_of_atoms": 0.24, "density_g_per_cm3": 6.81, "volume_Å3_per_atom": 11.9, "magnetic_order_without_4f_moments": "ferromagnetic", "kind_of_order_is_decided_in_this_method": true, "net_moment_without_4f_moments_μB_per_formula_unit": 4.0, "dimensions_of_bonding": 3, "is_polar": false, "nearest_neighbours_Å": {"Mn–O": 1.98, "Pr–O": 2.4}, "neighbours": {"Pr": "10 O (8 at 2.40 to 2.76 and 2 at 3.12 to 3.13 Å) [2 more O at 3.33 Å]", "Mn": "6 O (2 at 1.98, 2 at 2.00 and 2 at 2.01 Å) [MnO₆ octahedron]", "O1": "2 Mn at 2.00 Å (155° apart) and 4 Pr (2 at 2.40 to 2.51 and 2 at 3.12 to 3.13 Å)", "O2": "2 Mn at 1.98 and 2.01 Å (156° apart) and 3 Pr (1 at 2.44, 1 at 2.60 and 1 at 2.76 Å)"}, "shortest_distances_of_other_pairs_Å": {"Pr–Mn": 3.21, "Pr–Pr": 3.83, "Mn–Mn": 3.9}, "lowest_mixture_of_other_formulas": [{"formula": "Pr8Mn7O24", "space_group": "P-1", "share_of_atoms": 0.78, "formation_energy_eV_per_atom": -2.948, "structure_is_by_analogy": true}, {"formula": "MnO", "space_group": "I-4m2", "share_of_atoms": 0.12, "formation_energy_eV_per_atom": -1.911, "structure_is_from": "our own calculations"}, {"formula": "Pr2O3", "space_group": "Ia-3", "share_of_atoms": 0.1, "formation_energy_eV_per_atom": -3.548, "structure_is_from": "the Materials Project"}], "energy_above_that_mixture_meV_per_atom": -58}, "measured": ["Measured at an unlisted temperature: a = 5.813 Å, b = 7.586 Å and c = 5.449 Å (Journal of the Chemical Society. Dalton Transactions, page 4422, 2002; COD 7036573). The relaxed volume is 1.0% smaller. In the measured cell, the relaxed fractional coordinates put every atom within 0.19 Å of its measured place.", "The measured magnetic order of its Mn atoms is antiferromagnetic, in an A-type pattern, at low temperature (quoted by Mansouri et al., Scientific Reports, 2017).", "The measured Néel temperature of its Mn atoms is 99 K, by ac magnetic susceptibility, on a single crystal (Hemberger et al., Physical Review B, 2004).", "The measured bulk modulus is 139 GPa, at room temperature, by x-ray diffraction under pressure, on a powder (Mota et al., arXiv:1402.6987, 2014).", "The measured slope of the bulk modulus with pressure is 4.5, at room temperature, by x-ray diffraction under pressure, on a powder (Mota et al., arXiv:1402.6987, 2014).", "A real order can be non-collinear, or repeat over a longer distance than any of the few arrangements that are calculated.", "Measured: band gap 1.0 eV (perovskite, 30 K, pump-probe reflectance action spectrum).", "Measured: volume 12.15 Å³/atom (diffraction).", "Measured: volume 12.01 Å³/atom (diffraction)."], "structure": {"cell": {"a": 5.559, "b": 7.8, "c": 5.488}, "sites": [["Pr", "4c", 0.0418, 0.25, 0.4903], ["Mn", "4a", 0, 0, 0], ["O", "4c", 0.4847, 0.25, 0.5759], ["O", "8d", 0.2136, 0.5411, 0.717]], "relaxed_in": "r²SCAN", "before_relaxation": {"source": "a measured one from the Crystallography Open Database", "space_group": "Pnma", "cell": {"a": 5.813, "b": 7.586, "c": 5.449}, "sites": [["Pr", "4c", 0.0639, 0.25, 0.491], ["Mn", "4a", 0, 0, 0], ["O", "4c", 0.482, 0.25, 0.5834], ["O", "8d", 0.1826, 0.543, 0.7151]]}}, "notes_on_the_results": {"notes": ["Through its 10 O, Pr shares faces with 2 Pr and 4 Mn, edges with 4 Pr and 4 Mn, and corners with 8 Pr. Through its 6 O, Mn shares faces with 4 Pr, edges with 4 Pr, and corners with 6 Mn (Mn–O–Mn 155 to 156°).", "The formation energy is relative to double hcp Pr, antiferromagnetic δ-Mn (lower in r²SCAN than its usual form) and O₂ molecules.", "The MnO in the mixture lies 37 meV per atom below its usual form, which is in space group Fm-3m (COD 9006658).", "Another structure of this formula, one built by analogy with a form of PrNiO₃, in space group R-3c, lies 7 meV per atom above the crystal.", "The relaxed crystal is itself among the listed phases, one from the Materials Project, and the Materials Project or the COD lists a sample in its space group.", "It has no gap, as the valence and conduction bands overlap, by at least 0.32 eV."]}, "run_times": {"relaxation_and_ground_state": ["Our DFT code, r²SCAN single point (20 atoms, 36 k-points, spin-polarised): 16 s on 4 vCPUs (AMD EPYC).", "Our DFT code, r²SCAN single point, 31 runs (spin-polarised): from 6 s (20 atoms, 120 k-points, light settings) to 1.8 min (80 atoms, 48 k-points, light settings) on 16 vCPUs, summing to 12 min.", "Our DFT code, r²SCAN relaxation, 5 runs (20 atoms, spin-polarised): from 9 s (36 k-points, 2 steps) to 39 s (160 k-points, 9 steps) on 16 vCPUs, summing to 2.1 min.", "Our DFT code, r²SCAN single point with band energies, 4 runs (20 atoms, 392 k-points, spin-polarised): from 21 s (bands at 39 k-points) to 46 s (bands at 4 k-points) on 16 vCPUs, summing to 2.3 min.", "Together these used 4.4 vCPU-hours."]}}